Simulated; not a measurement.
{"step": "Ti(N(CH3)2)2Cl2* + SiH3* → Ti(N(CH3)2)2Cl* + SiH3Cl*", "face": "C54-TiSi₂(111)", "about": "Part of a network of reactions for the thermal atomic layer deposition of TiSi2 on itself. The slab was cut from the crystal at rev-vdW-DF2's lattice (a = 4.805, b = 8.267, c = 8.541 Å), and is 6.9 Å thick, with its lowest 42% of atoms held and Si outermost. In rev-vdW-DF2 it had the lowest surface energy of 26 endings of 9 low-index faces that aren't polar, each in its smallest cell, at chemical potentials midway between those of the film's equilibria with its two neighbouring solids. In rev-vdW-DF2's tests of this slab with Cl, CO and an adatom, a finer k-mesh than the energies' moved an energy of adsorption by up to 0.01 eV (1.1%), a wider cell (where the site was the same) by 0.006 eV (0.5%), and more held layers by 0.04 eV (3.5%), where the percentages are of those energies' mean size. The film is taken to be this form of the crystal, though it may grow in another, or be amorphous.", "method": "Plane-wave PAW DFT in our DFT code. rev-vdW-DF2 made the structures and vibrations, from starts that learned potentials proposed, and r²SCAN+rVV10, optB88-vdW and RPBE are single points on those structures. optB88-vdW is close kin to rev-vdW-DF2, so their agreement shows little, and RPBE has no dispersion, so it binds large fragments too weakly. A star marks what is adsorbed. Each fragment is alone in its cell on a clean face, where a film that grows is crowded and rough. Energies are electronic, with no zero-point energy unless they say so. The slab is Ti32Si64, with its lowest 40 atoms held, in a cell of 1.82 nm² by 25 Å, with a dipole correction. Its k-mesh is 2×2 shifted for structures and 2×2 shifted for energies, which are extrapolated from a Gaussian smearing of 0.2 eV. Each energy had a search for lower electronic states. rev-vdW-DF2's also tested for a magnet, and the other methods have spin only where it found one. Wavenumbers are with the slab held still, so by the reduced mass the stretch of a bond to one of its atoms is too low, by up to about half where that atom is much the lighter. Reactants and products are each at their lowest found, and apart, from runs that aren't among those timed here. For a metal complex that any cycle doses, a whole silane, H2, O2, O3 and N2O, that is only among the forms in which it lands from the gas. Atoms count as bonded within 1.22 times the sum of their covalent radii plus 0.1 Å, and hollows of different stacking aren't told apart.", "search": "The learned potential PET-MAD began 18 scans and 40 guesses with the bonds half made, and refined the lowest, which it also tried at 24 other places. Another learned potential climbed from 32 copies of the lowest tops. DFT tried 4 of the lowest paths, and a lower one may exist. Moves between sites and conformers are taken to be faster than the step. One calculator jumped between all these structures, which is the likely cause of any warning on its trajectory's energy.", "known_errors": ["Against 15 barriers of small molecules on Ru, Rh, Ir and NiAl, derived from measurements (three are those of functionals that match molecular beams, one of them RPBE), the mean absolute error was 0.41 eV (46% of the mean size) in rev-vdW-DF2, 0.50 (55%) in r²SCAN+rVV10, 0.35 (39%) in optB88-vdW and 0.16 (18%) in RPBE. On average rev-vdW-DF2 put the 7 from the gas 0.56 eV (77%) too low, the 5 splittings on the surface 0.29 eV (31%) too low and the 3 recombinations 0.28 eV (22%) too high. In rev-vdW-DF2, 29 differences between them of over 0.2 eV (0.87 on average) were 58% off, and 86% had the right sign. So rev-vdW-DF2 missed our pass mark (0.2 eV and 25%, with differences under 50% off and 85% right in sign). RPBE met it. Trends between faces are barely tested. No measured case had a halogen, a precursor or a large ligand, or was on Mo or a silicide.", "In all 26 whole reactions that were checked against tabulated enthalpies (of metal halides, carbonyls and RuO₄), all four methods put the way from the gaseous precursor to the film too far uphill, by a mean 1.6 to 1.9 eV a molecule (47% to 57% of the mean size). Their spread doesn't show this error, and how it's shared among the steps is unknown.", "A random 162 steps were searched again on PET-MAD alone, about three times as hard and from another seed. In rev-vdW-DF2 its top was over 0.1 eV lower (about 14% of a typical barrier) in 24, and that much higher in 11. Only 10 of the lower ones were converged saddles that lead to the products, and those were at most 0.5 eV lower.", "As a test of the program alone, VASP made r²SCAN+rVV10 single points on the same structures for 1099 steps of smaller fragments without spin. Its barriers differed from our DFT code's by a mean 0.004 eV (0.6% of their mean size), and by at most 0.03."], "outcome": "The top is a saddle that was converged on DFT's forces, with a negative curvature along its mode. DFT relaxations from its two sides gave the structures before and after it. Those could stop at 0.05 eV/Å, so either may be a shelf and no true minimum.", "top_above_the_reactants_eV": {"rev-vdW-DF2": 1.15, "r²SCAN+rVV10": 1.26, "optB88-vdW": 1.22, "RPBE": 1.25, "range": "0.11 eV, 9% of their mean size (0.11 eV without RPBE)"}, "reaction_energy_eV": {"rev-vdW-DF2": 0.85, "r²SCAN+rVV10": 0.96, "optB88-vdW": 0.81, "RPBE": 0.41, "range": "0.55 eV, 73% of their mean size (0.15 eV without RPBE)", "signs": "agree"}, "rates": {"about": "By transition-state theory, at kT/h over the highest in free energy of the top and the two sides, with no tunnelling, diffusion or count of equivalent paths. Where two fragments meet, a constant is per site, and is to be multiplied by both coverages. The adsorbate's atoms vibrate harmonically on a rigid slab, with imaginary modes and those under 50 cm⁻¹ raised to that, which understates the entropy of what is loosely bound.", "°C": [200, 300, 400], "forward": {"rev-vdW-DF2_zero_point_change_to_the_top_eV": -0.06, "rev-vdW-DF2_prefactor_over_the_top_at_300_°C_per_s": "2.2e+12", "log10_rate_constant_per_s": {"rev-vdW-DF2": [0.7, 2.7, 4.2], "r²SCAN+rVV10": [-0.5, 1.8, 3.4], "optB88-vdW": [-0.1, 2.1, 3.6], "RPBE": [-0.4, 1.8, 3.4], "range": [1.2, 0.9, 0.8], "range_without_RPBE": [1.2, 0.9, 0.8]}}, "backward": {"rev-vdW-DF2_zero_point_change_to_the_top_eV": -0.04, "rev-vdW-DF2_prefactor_over_the_top_at_300_°C_per_s": "1.3e+10", "log10_rate_constant_per_s": {"rev-vdW-DF2": [7.4, 7.9, 8.2], "r²SCAN+rVV10": [7.4, 7.8, 8.1], "optB88-vdW": [6.2, 6.9, 7.3], "RPBE": [1.6, 3.1, 4.1], "range": [5.8, 4.8, 4.1], "range_without_RPBE": [1.2, 1.0, 0.9]}}}, "in_rev-vdW-DF2": {"apart": {"Ti(N(CH3)2)2Cl2*": "Ti to 2 Si and 1 Ti; N to 1 Si (×2)", "SiH3*": "Si to 1 Si and 1 Ti; H to 1 Ti", "Ti(N(CH3)2)2Cl*": "Ti to 3 Si and 2 Ti; N to 1 Si (×2)", "SiH3Cl*": "no bond to the slab"}, "along_the_path": {"before": {"eV_against_the_top_on_the_structures_mesh": -1.14, "parting_Ti1–Cl20_Å": 2.26, "forming_Cl20–Si22_Å": 3.98, "bonded": "Ti to 2 Si and 1 Ti; N to 1 Si (×2); Si to 1 Si and 1 Ti; H to 1 Ti"}, "top": {"eV_against_the_top_on_the_structures_mesh": 0.0, "parting_Ti1–Cl20_Å": 3.46, "forming_Cl20–Si22_Å": 2.25, "bonded": "Ti to 3 Si and 1 Ti; N to 1 Si (×2); Si to 1 Si and 1 Ti; H to 1 Si and 1 Ti"}, "after": {"eV_against_the_top_on_the_structures_mesh": -0.38, "parting_Ti1–Cl20_Å": 5.37, "forming_Cl20–Si22_Å": 2.17, "bonded": "Ti to 3 Si and 1 Ti; N to 1 Si (×2); Si to 1 Si and 1 Ti; H to 1 Si and 1 Ti"}}, "at_the_top": {"bonds_to_the_slab_Å": {"Ti1–Ti(s)": [2.67], "Ti1–Si(s)": [2.73, 2.86, 3.04], "N6–Si(s)": [1.91], "N15–Si(s)": [1.91], "Si22–Ti(s)": [2.65], "Si22–Si(s)": [2.8], "H25–Si(s)": [1.83], "H25–Ti(s)": [1.86]}, "own_bonds_Å": {"Ti1–N6": 2.2, "C2–N6": 1.48, "N6–C7": 1.48, "Ti1–N15": 2.18, "C11–N15": 1.49, "N15–C16": 1.48, "Ti1–Cl21": 2.27, "Cl20–Si22": 2.25, "Si22–H23": 1.5, "Si22–H24": 1.5, "Si22–H25": 1.88}, "bader_charge_e": -1.28, "bader_charges_e": {"Ti1": 1.45, "C2": 0.29, "N6": -1.37, "C7": 0.28, "C11": 0.29, "N15": -1.36, "C16": 0.28, "Cl20": -0.75, "Cl21": -0.59, "Si22": 1.74}, "work_function_eV": {"clean": 4.68, "with_it": 4.21}, "d_band_centre_of_the_bonded_atoms_when_clean_eV": 1.13, "largest_move_of_a_slab_atom_Å": 0.35, "wavenumbers_cm-1": "64i 51 68 79 83 99 113 121 142 150 164 181 197 199 212 235 241 245 249 257 282 292 312 322 343 365 419 429 434 483 497 504 573 754 794 872 883 908 1004 1008 1070 1073 1083 1085 1128 1129 1198 1200 1334 1384 1388 1410 1413 1420 1422 1425 1432 1439 1444 1449 1451 2065 2080 2900 2906 2914 2917 2966 2967 2980 2988 3023 3031 3040 3110", "structure_Å": "Ti1 0.00 0.00 1.65; C2 -2.89 -0.36 3.10; H3 -2.99 0.72 3.04; H4 -2.49 -0.64 4.09; H5 -3.88 -0.83 2.99; N6 -1.97 -0.88 2.05; C7 -1.95 -2.35 2.22; H8 -1.30 -2.83 1.48; H9 -1.58 -2.60 3.23; H10 -2.97 -2.75 2.10; C11 2.87 0.77 2.83; H12 3.25 -0.14 2.35; H13 2.60 0.53 3.87; H14 3.68 1.53 2.83; N15 1.70 1.30 2.10; C16 1.33 2.61 2.69; H17 2.21 3.29 2.67; H18 1.01 2.48 3.73; H19 0.53 3.09 2.12; Cl20 -2.05 2.72 2.23; Cl21 1.04 -1.74 2.66; Si22 -4.20 3.06 1.61; H23 -4.41 4.19 2.58; H24 -4.79 1.86 2.30; H25 -5.83 3.46 0.77; Ti(s) -0.09 0.32 -1.00; Si(s) 0.69 -1.98 -0.56; Si(s) 2.04 1.40 0.23; Si(s) -2.30 -0.38 0.23; Ti(s) -4.97 3.53 -0.87; Si(s) -2.79 4.84 -0.03; Si(s) -7.38 2.93 -0.05"}}, "notes": ["SiH3Cl* is taken as it lands from the gas, with no full bond from its Si to the slab. A form with one may be much lower, and may be the one in which it lands on another face.", "Whatever has over nine atoms other than H is in a wider cell than the rest. Each energy is taken against its own cell's clean slab."], "doubts": ["Some of these results are doubtful; see the notes after them."], "notes_on_the_results": {"doubts": ["SiH3Cl* has a pose 0.24 eV lower in rev-vdW-DF2 that counts as broken, though its Si–H distance is only 1.93 Å, so its energy depends on where a bond is taken to end."]}, "run_times": ["a search for a fragment's poses with the learned potential PET-MAD (117 atoms): 1,720 s on 16 vCPUs (AMD EPYC).", "a search for a step's saddles with the learned potential PET-MAD (121 atoms): 2,125 s on 16 vCPUs (AMD EPYC).", "rev-vdW-DF2 search for a saddle and its ends in our DFT code, with the learned potential PET-MAD choosing the steps, 2 runs (121 atoms): 1,071 to 3,890 s each on 16 vCPUs (AMD EPYC).", "rev-vdW-DF2 relaxation of a slab in our DFT code (96 atoms): 48 s on 16 vCPUs (AMD EPYC).", "rev-vdW-DF2 single point on a slab in our DFT code, with a search for lower electronic states, 3 runs (96 to 121 atoms): 31 to 234 s each on 16 vCPUs (AMD EPYC).", "r²SCAN+rVV10 single point on a slab in our DFT code, with a search for lower electronic states, 2 runs (96 to 121 atoms): 117 to 197 s each on 16 vCPUs (AMD EPYC).", "optB88-vdW single point on a slab in our DFT code, with a search for lower electronic states, 2 runs (96 to 121 atoms): 30 to 67 s each on 16 vCPUs (AMD EPYC).", "RPBE single point on a slab in our DFT code, with a search for lower electronic states, 2 runs (96 to 121 atoms): 22 to 38 s each on 16 vCPUs (AMD EPYC).", "searches for saddles and their ends with a learned potential, and not DFT (121 atoms): 31 s on one shared H100.", "rev-vdW-DF2 force constants of an adsorbate by finite differences in our DFT code, 5 runs (121 atoms): 1,101 to 1,806 s each on 16 vCPUs (AMD EPYC)."]}